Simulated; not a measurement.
{"material": "amorphous Hf₈₀Zr₂₀ oxide", "family": "amorphous high-κ oxides", "design": {"base": "Hf", "second": "Zr", "second_percent": 20, "third": null, "third_percent": 0, "fourth": null, "fourth_percent": 0, "nitrogen": 0}, "nominal_atomic_percent": {"Hf": 26.67, "O": 66.67, "Zr": 6.67}, "method": "The learned potential PET-MAD-S 1.6 cooled 6 melts of about 102 atoms (starting temperature 4000 to 4400 K) at 88 to 840 K/ps, with its pressure corrected to DFT's, to 45% of their starting temperature, and then to 300 K in a few ps. r²SCAN+rVV10 then relaxed each glass's atoms and volume at 0 K. Springs kept the hot anions from pairing. So fast a quench leaves more disorder than a real glass has, and the composition may really crystallise or unmix. VASP then calculated the cells in r²SCAN+rVV10 at one k-point, without spin. A cell counts as relaxed if no force is over 0.15 eV/Å. A learned potential proposes how the ions follow a strain or a field, and directions in which it slides are pinned. That can leave one cell's modulus a fifth too high. The moduli are Voigt's averages, an upper bound. Neighbours are counted within 1.32 times the cation's usual distance to its three nearest anions, and their means are over the cations. The mean bond length averages each kind of bond's median. The formation energy is from the elements' crystals and molecules, whose runs had their own cutoff and k-meshes, with no correction. The electrons' responses are plain r²SCAN's. The spectrum is of independent electrons on a finer mesh, with the empty bands raised by HSE06's shift. Tauc's line is fitted where α is 30,000 to 200,000 per cm, and no gap is given where it ends well below the cells' lowest transitions. The index is at 633 nm, from ε∞ in a finite field, with that spectrum's dispersion.", "check_against_measurements": {"summary": "Against measurements on dense films and bulk glasses of oxides and oxynitrides, this method's mean error, and its root-mean-square error in a change, were: density 1% low and 5% (45 cases); Young's modulus 18% low and 21% (29 cases); index 1% high and 3% (34 cases); dielectric constant κ 3% low and 37% (76 cases); Tauc gap 13% low and 23% (31 cases, and 1 with no value). Over amorphous materials of all sorts, they were 1% high and 2% for 50 bond lengths, and 1% high and 13% for 53 coordination numbers. No formation energy or thermal conductivity was compared.", "properties": {"density": {"bar": "met", "least_change_taken_as_resolved": "12%"}, "Young's modulus": {"bar": "missed, with an error in a change of 21% (23% among films), against a bar of 11% and 64% for predicting no change", "least_change_taken_as_resolved": "26%"}, "refractive index": {"bar": "missed, with an error in a change of 4.1% among films, against a bar of 3.5% and 19% for predicting no change", "least_change_taken_as_resolved": "7%"}, "dielectric constant κ": {"bar": "missed, with an error in a change of 37% (45% among films), against a bar of 15% and 90% for predicting no change", "least_change_taken_as_resolved": "57%"}, "Tauc gap": {"bar": "missed, with an error in a change of 23%, against a bar of 9% and 39% for predicting no change", "least_change_taken_as_resolved": "26%"}, "mean bond length": {"bar": "missed, with an error in a change of 2.7% among films, against a bar of 2% and 22% for predicting no change", "least_change_taken_as_resolved": "4%"}, "mean coordination number": {"bar": "missed, with an error in a change of 13% (15% among films), against a bar of 10% and 69% for predicting no change", "least_change_taken_as_resolved": "17%"}}}, "density_g_per_cm3": {"mean": 8.575, "standard_error": 0.101, "cells": 6}, "youngs_modulus_gpa": {"mean": 149.323, "standard_error": 4.791, "cells": 6}, "refractive_index": {"mean": 2.108, "standard_error": 0.011, "cells": 4}, "static_dielectric_constant": {"mean": 19.986, "standard_error": 1.227, "cells": 4}, "tauc_gap_ev": {"mean": 5.284, "standard_error": 0.037, "cells": 4}, "mean_coordination": {"mean": 6.478, "standard_error": 0.058, "cells": 6}, "mean_bond_length_angstrom": {"mean": 2.113, "standard_error": 0.002, "cells": 6}, "formation_energy_ev_per_atom": {"mean": -3.698, "standard_error": 0.005, "cells": 6}, "reuss_lower_bound_on_youngs_modulus_gpa": 138.347, "neighbours": {"Hf": {"O": {"number": 6.457, "median_distance_angstrom": 2.106}}, "O": {"Hf": {"number": 2.576, "median_distance_angstrom": 2.106}, "Zr": {"number": 0.663, "median_distance_angstrom": 2.14}}, "Zr": {"O": {"number": 6.561, "median_distance_angstrom": 2.14}}}, "spectrum": {"note": "Near and below the gap it includes the defect states that so fast a quench leaves.", "photon_energy_ev": [4.3, 4.8, 5.3, 5.8, 6.3, 6.8, 7.3, 7.8, 8.3], "epsilon_2": [0.0, 0.0, 0.041, 0.398, 1.352, 2.697, 4.007, 5.012, 5.424]}, "notes_on_the_results": {"remarks": ["3 of the 6 melts showed Bragg peaks at first, and ended amorphous only when cooled again, faster.", "HSE06's highest filled and lowest empty levels at Γ, which may be a defect's, lie 4.95, 5.14, 5.08, 5.14 eV apart in the cells. It puts the six levels on each side of the gap 1.12 eV further apart, on average, than r²SCAN does.", "Tauc's line is fitted to the cells' mean r²SCAN spectrum of independent electrons, raised by that much, where α is 30,000 to 200,000 cm⁻¹. α first reaches 10,000 cm⁻¹ at 5.45 eV and 100,000 cm⁻¹ at 6.10 eV.", "The cells' own indices are 2.116, 2.077, 2.127, 2.111, and those cells' mean density is 8.618 g/cm³."]}, "run_times": ["melt and quench on the learned potential PET-MAD-S 1.6 (with VASP's single points, to correct its pressure), 6 runs (99 to 102 atoms): 3,767 to 12,728 s each on 4 vCPUs (AMD EPYC, Intel Xeon).", "r²SCAN+rVV10 relaxation in VASP, 6 runs (99 to 102 atoms): 471 to 1,698 s each on 16 vCPUs (AMD EPYC, Intel Xeon).", "r²SCAN response to a field in VASP, 4 runs (99 to 102 atoms): 890 to 2,166 s each on 16 vCPUs (AMD EPYC, Intel Xeon).", "r²SCAN+rVV10 force constants in VASP, 4 runs (99 to 102 atoms): 552 to 1,102 s each on 16 vCPUs (AMD EPYC).", "r²SCAN+rVV10 elastic constants in VASP, 6 runs (99 to 102 atoms): 890 to 1,618 s each on 16 vCPUs (AMD EPYC).", "HSE06 levels in VASP, 4 runs (99 to 102 atoms): 290 to 377 s each on 16 vCPUs (AMD EPYC).", "r²SCAN optical spectrum in VASP, 4 runs (99 to 102 atoms): 719 to 935 s each on 16 vCPUs (AMD EPYC)."]}